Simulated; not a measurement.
{"material": "amorphous SiO₂/largely crystalline HfO₂ with an oxide layer of 75% Zr and 25% Nd", "family": "dipole layers between amorphous silica and largely crystalline hafnia", "design": {"dopant": "Zr", "codopant": "Nd", "share": 25}, "added_cations_1e14_per_cm2": {"Nd": 1.81, "Zr": 5.44}, "method": "Learned potentials made this structure. NEP89 quenched the two films, and PET-MAD relaxed them, and then, with every mass set to 25 u, melted the middle of the stack at 5000 K, held it at 3200 K for 4.5 ps, cooled it to 1400 K in 9 ps and then to 100 K, and relaxed it. r²SCAN in our DFT code at 500 eV (PAW, Γ point, dipole correction) then relaxed it for up to 12 steps, towards 0.12 eV/Å. Atoms tagged 0 stayed where the potentials put them, and those tagged 2 moved as one body. The undoped stacks' and crystalline oxides' values were calculated beforehand in our DFT code, with the same PAW files. A threshold shift is the vacuum step of a blank, which is the same stack with a layer of HfO₂, less this stack's. The learned potential is poor for open 4f shells, so it melted La in place of Nd, and only the DFT relaxation tells the two apart. There Nd is trivalent, with its 4f electrons held in the core, so their levels are left out of the gap.", "check_against_measurements": "This method missed its check: for six elements, differences between mean shifts were 0.32 V off, where 0.25 was allowed and predicting no change gives 0.44. That supports a large change's direction, and not its size. The other quantities are unchecked. No measured shift was compared for Nd. No measured shift was compared for Zr.", "limits": "There is no silicon channel, gate metal or fixed charge, and the layer was put at the interface by hand. The potentials have no explicit long-range electrostatics. PET-MAD's energies favour large dipoles more than r²SCAN's do, so it probably exaggerates differences between layers. The slab's free faces can set its gap. The melt's height is fixed by an assumed volume for each oxide, which the added thickness mostly repeats.", "note": "This is one small glass. Its step scatters from glass to glass by 0.6 to 1.2 V, depending on the layer, so only the mean of many is a prediction. A state's shares are as our DFT code divides it among the atoms, and another division would give other shares.", "caution": "Some of these results are doubtful; see the notes after them.", "zero_of_the_shifts": "The blank only adds HfO₂ to HfO₂, which should shift nothing, yet its vacuum step lies 0.26 ± 0.05 V from that of the stack with no layer, for an unknown cause. So the zero of these shifts is unsure by about that much, and those from the blank were mostly more negative than the measured ones. This layer's mean shift is negative from the blank and positive from the stack with no layer, so the calculation doesn't show which way it moves a threshold.", "threshold_shift_of_all_cells_V": {"mean": -0.208, "standard_error": 0.073, "cells": 128, "mean_from_the_stack_with_no_layer": 0.056}, "r2SCAN": {"vacuum_step_hafnia_less_silica_eV": -0.876, "slab_gap_eV": 3.983, "highest_filled_state_shares": {"Si": 0.01, "O": 0.95, "Hf": 0.02, "Nd": 0.0, "Zr": 0.02}, "lowest_empty_state_shares": {"Si": 0.01, "O": 0.38, "Hf": 0.2, "Nd": 0.13, "Zr": 0.28}, "threshold_shift_V": -0.542, "largest_force_left_eV_per_angstrom": 0.105, "dopants": {"Nd": {"effective_coordination_number": 5.86, "oxygen_bond_angstrom": 2.421, "share_of_its_oxygens_on_Si": 0.62, "share_of_its_oxygens_on_Hf": 0.54}, "Zr": {"effective_coordination_number": 5.38, "oxygen_bond_angstrom": 2.092, "share_of_its_oxygens_on_Si": 0.32, "share_of_its_oxygens_on_Hf": 0.64}}, "Si_O_Si_bridges": 42, "oxygens_on_one_Si": 12, "O_O_bonds": 0}, "structure_from_the_learned_potentials": {"cell_angstrom": [10.5, 10.5, 29.0], "elements": "Si O O Si Si Si Si O O Si Si O Si O O O O O O Si O O Si O O O O Si O Si O Si O O O O O O Si O O O Si O Si O Si Si O Si O Si Si O O Si O O O O O O O Si O Si O O O O O O O O O Hf Hf Hf O O O Hf O Hf O Hf O Hf Hf Hf O O O Hf O O Hf Hf O O Hf Hf O O O Hf O O Hf O O Hf O O O O O Hf Hf O O Hf O O Hf O O Hf Hf O O O O O O O O O O O Hf O O O O O O Nd O O O O Zr Zr O O O O O Nd O O Zr Zr O Zr Zr", "tags": "00011000001101010111011001100101111101110100111110001101111001001010101012121222221222212211211211212121112211121121212211221222211121121121112211111111111111111111111", "positions_angstrom": [[0.76, 0.581, 5.723], [4.452, 4.374, 7.888], [8.65, 3.185, 6.612], [5.259, 0.907, 13.518], [9.073, 5.791, 9.623], [4.683, 7.5, 6.422], [5.706, 1.906, 5.815], [0.191, 9.733, 6.429], [2.17, 0.05, 5.07], [8.631, 1.666, 6.022], [4.736, 6.75, 11.695], [4.368, 7.122, 10.172], [9.533, 9.768, 7.572], [0.712, 2.195, 13.929], [4.379, 6.017, 5.809], [1.157, 4.816, 11.79], [1.183, 1.844, 6.648], [3.117, 9.956, 11.263], [9.029, 5.325, 11.178], [10.476, 1.674, 12.593], [5.341, 3.475, 5.55], [5.305, 10.127, 9.516], [10.112, 4.464, 12.048], [3.704, 10.429, 7.325], [3.813, 7.754, 7.778], [6.141, 10.064, 13.882], [10.184, 6.998, 9.582], [9.352, 4.511, 7.215], [2.787, 3.875, 5.912], [2.773, 4.602, 12.012], [4.206, 8.718, 5.432], [9.959, 6.016, 14.674], [10.246, 9.679, 9.014], [8.522, 6.114, 15.366], [1.795, 0.804, 16.189], [10.424, 7.276, 13.779], [7.197, 1.58, 5.272], [9.372, 0.54, 12.797], [3.194, 4.347, 9.002], [5.062, 8.2, 12.372], [8.646, 0.603, 7.265], [3.457, 4.113, 10.599], [1.56, 3.396, 6.859], [2.054, 3.38, 8.404], [3.159, 7.248, 9.12], [3.068, 3.676, 13.286], [0.421, 8.422, 9.781], [4.336, 0.371, 10.679], [1.967, 8.283, 9.392], [7.62, 7.162, 7.571], [9.89, 1.242, 5.029], [4.726, 0.668, 8.355], [6.327, 8.507, 13.374], [5.163, 1.012, 11.895], [8.622, 8.436, 7.568], [1.642, 10.057, 11.935], [7.662, 6.531, 9.132], [3.883, 1.48, 9.535], [5.974, 2.256, 14.141], [9.582, 4.357, 8.812], [0.354, 4.46, 6.58], [0.495, 8.957, 11.323], [4.675, 0.869, 5.095], [4.265, 4.461, 6.264], [1.145, 1.061, 11.616], [3.661, 10.243, 5.7], [2.485, 5.808, 8.928], [8.454, 5.859, 6.986], [5.862, 5.66, 11.981], [5.608, 1.663, 7.432], [9.77, 2.919, 11.815], [6.298, 7.531, 6.684], [4.777, 5.134, 20.349], [6.581, 1.581, 23.968], [0.724, 5.752, 15.642], [5.143, 1.58, 22.443], [1.009, 1.66, 17.847], [10.398, 5.075, 22.438], [6.255, 10.329, 22.156], [9.026, 5.074, 23.907], [3.729, 6.835, 21.963], [10.393, 1.579, 22.44], [7.8, 8.412, 12.702], [5.14, 8.581, 22.448], [3.727, 10.333, 21.96], [7.728, 10.328, 23.54], [8.987, 3.32, 21.955], [6.221, 8.097, 18.923], [7.731, 6.827, 23.541], [7.731, 3.324, 23.538], [3.525, 6.053, 15.553], [10.346, 1.597, 20.333], [3.769, 8.585, 23.92], [4.021, 3.344, 19.666], [9.056, 9.478, 15.178], [8.981, 6.83, 21.956], [8.251, 9.744, 16.885], [9.333, 10.452, 19.754], [1.329, 8.58, 23.968], [10.068, 5.034, 20.381], [2.478, 6.83, 23.545], [9.112, 3.251, 19.855], [6.264, 3.328, 22.147], [6.828, 0.904, 16.921], [9.583, 0.671, 17.809], [6.246, 1.058, 18.911], [1.014, 3.327, 22.148], [6.586, 5.076, 23.968], [3.278, 10.418, 19.862], [5.019, 8.696, 20.372], [6.034, 5.054, 16.196], [2.48, 3.327, 23.542], [7.431, 9.779, 19.056], [4.621, 7.027, 18.176], [1.007, 6.829, 22.154], [7.529, 6.729, 19.304], [1.005, 10.33, 22.154], [9.45, 6.783, 19.637], [2.476, 10.331, 23.544], [9.021, 8.58, 23.911], [6.252, 7.207, 14.381], [5.113, 6.963, 16.101], [3.771, 1.58, 23.917], [3.736, 3.326, 21.959], [7.921, 5.004, 17.088], [6.256, 6.83, 22.157], [1.334, 5.077, 23.968], [10.392, 8.58, 22.44], [5.147, 5.077, 22.444], [2.754, 4.711, 18.854], [2.604, 8.513, 19.722], [10.172, 8.603, 20.341], [8.977, 10.33, 21.954], [7.713, 4.015, 18.766], [4.853, 1.426, 20.357], [6.581, 8.579, 23.971], [1.29, 6.656, 18.824], [7.85, 1.565, 19.944], [1.328, 1.583, 23.969], [2.084, 8.764, 16.605], [1.091, 8.578, 18.236], [5.418, 2.835, 18.284], [3.775, 5.078, 23.913], [9.021, 1.574, 23.913], [9.56, 8.54, 17.974], [9.651, 5.788, 17.824], [3.738, 0.713, 14.115], [2.291, 7.52, 14.461], [4.471, 10.315, 18.195], [4.142, 1.959, 16.151], [1.397, 9.602, 13.458], [3.296, 6.158, 12.331], [9.554, 9.144, 13.335], [3.364, 6.575, 19.731], [6.714, 8.333, 16.954], [4.28, 8.699, 15.369], [10.486, 3.352, 18.32], [7.958, 3.435, 15.944], [1.756, 3.31, 16.543], [7.021, 4.957, 13.749], [2.621, 1.907, 19.161], [1.294, 10.419, 18.984], [3.589, 10.345, 16.219], [2.465, 2.455, 14.846], [9.643, 4.805, 13.579], [6.026, 2.66, 16.199], [1.04, 4.943, 17.561]]}, "structure_after_r2SCAN": {"cell_angstrom": [10.5, 10.5, 29.0], "elements": "Si O O Si Si Si Si O O Si Si O Si O O O O O O Si O O Si O O O O Si O Si O Si O O O O O O Si O O O Si O Si O Si Si O Si O Si Si O O Si O O O O O O O Si O Si O O O O O O O O O Hf Hf Hf O O O Hf O Hf O Hf O Hf Hf Hf O O O Hf O O Hf Hf O O Hf Hf O O O Hf O O Hf O O Hf O O O O O Hf Hf O O Hf O O Hf O O Hf Hf O O O O O O O O O O O Hf O O O O O O Nd O O O O Zr Zr O O O O O Nd O O Zr Zr O Zr Zr", "tags": "00011000001101010111011001100101111101110100111110001101111001001010101012121222221222212211211211212121112211121121212211221222211121121121112211111111111111111111111", "positions_angstrom": [[0.76, 0.581, 5.723], [4.452, 4.374, 7.888], [8.65, 3.185, 6.612], [5.362, 0.892, 13.502], [9.095, 5.799, 9.625], [4.683, 7.5, 6.422], [5.706, 1.906, 5.815], [0.191, 9.733, 6.429], [2.17, 0.05, 5.07], [8.631, 1.666, 6.022], [4.822, 6.744, 11.694], [4.376, 7.071, 10.174], [9.533, 9.768, 7.572], [0.836, 2.225, 13.948], [4.379, 6.017, 5.809], [1.231, 4.898, 11.849], [1.183, 1.844, 6.648], [3.22, 9.892, 11.256], [9.098, 5.313, 11.174], [10.633, 1.687, 12.606], [5.341, 3.475, 5.55], [5.354, 10.118, 9.475], [10.192, 4.475, 12.046], [3.704, 10.429, 7.325], [3.813, 7.754, 7.778], [6.233, 10.047, 13.884], [10.199, 7.016, 9.59], [9.352, 4.511, 7.215], [2.787, 3.875, 5.912], [2.845, 4.647, 12.037], [4.206, 8.718, 5.432], [10.053, 6.025, 14.633], [10.257, 9.68, 9.009], [8.636, 6.184, 15.356], [1.932, 0.817, 16.19], [10.539, 7.266, 13.724], [7.197, 1.58, 5.272], [9.527, 0.552, 12.816], [3.192, 4.358, 9.001], [5.207, 8.21, 12.299], [8.646, 0.603, 7.265], [3.479, 4.158, 10.599], [1.56, 3.396, 6.859], [2.054, 3.38, 8.404], [3.171, 7.238, 9.124], [3.172, 3.697, 13.285], [0.446, 8.437, 9.788], [4.415, 0.333, 10.674], [1.989, 8.286, 9.393], [7.62, 7.162, 7.571], [9.89, 1.242, 5.029], [4.726, 0.668, 8.355], [6.426, 8.502, 13.35], [5.263, 0.977, 11.876], [8.622, 8.436, 7.568], [1.76, 10.022, 11.95], [7.679, 6.536, 9.135], [3.906, 1.455, 9.56], [6.096, 2.228, 14.124], [9.582, 4.357, 8.812], [0.354, 4.46, 6.58], [0.556, 8.986, 11.324], [4.675, 0.869, 5.095], [4.265, 4.461, 6.264], [1.312, 1.047, 11.66], [3.661, 10.243, 5.7], [2.473, 5.811, 8.902], [8.454, 5.859, 6.986], [5.932, 5.647, 12.0], [5.608, 1.663, 7.432], [9.951, 2.92, 11.786], [6.298, 7.531, 6.684], [4.908, 5.154, 20.341], [6.699, 1.606, 23.963], [0.829, 5.744, 15.576], [5.261, 1.605, 22.437], [1.148, 1.681, 17.857], [10.517, 5.1, 22.433], [6.374, 10.354, 22.15], [9.144, 5.099, 23.901], [3.848, 6.86, 21.958], [10.511, 1.604, 22.434], [7.911, 8.404, 12.704], [5.259, 8.606, 22.443], [3.846, 10.358, 21.955], [7.847, 10.353, 23.535], [9.106, 3.345, 21.95], [6.351, 8.119, 18.914], [7.849, 6.852, 23.536], [7.85, 3.35, 23.533], [3.55, 6.057, 15.722], [10.478, 1.613, 20.32], [3.888, 8.61, 23.915], [4.163, 3.367, 19.642], [9.198, 9.462, 15.178], [9.099, 6.855, 21.951], [8.389, 9.741, 16.88], [9.437, 10.477, 19.764], [1.447, 8.605, 23.962], [10.189, 5.058, 20.376], [2.597, 6.855, 23.54], [9.258, 3.281, 19.84], [6.382, 3.353, 22.142], [6.995, 0.919, 16.912], [9.732, 0.671, 17.816], [6.384, 1.086, 18.899], [1.133, 3.352, 22.142], [6.705, 5.101, 23.963], [3.429, 10.425, 19.847], [5.161, 8.745, 20.364], [6.146, 5.11, 16.122], [2.598, 3.352, 23.536], [7.558, 9.798, 19.055], [4.747, 7.051, 18.191], [1.126, 6.854, 22.149], [7.677, 6.746, 19.234], [1.124, 10.356, 22.149], [9.601, 6.802, 19.609], [2.594, 10.356, 23.539], [9.14, 8.605, 23.906], [6.315, 7.222, 14.375], [5.166, 6.98, 16.121], [3.89, 1.605, 23.912], [3.855, 3.351, 21.954], [8.025, 5.08, 17.093], [6.374, 6.856, 22.152], [1.453, 5.102, 23.962], [10.511, 8.605, 22.435], [5.266, 5.102, 22.438], [2.887, 4.734, 18.85], [2.747, 8.522, 19.704], [10.299, 8.63, 20.331], [9.096, 10.355, 21.948], [7.866, 4.035, 18.738], [4.997, 1.45, 20.343], [6.7, 8.604, 23.965], [1.393, 6.673, 18.836], [7.98, 1.597, 19.928], [1.447, 1.608, 23.964], [2.149, 8.752, 16.567], [1.222, 8.603, 18.236], [5.566, 2.856, 18.256], [3.893, 5.104, 23.907], [9.14, 1.599, 23.908], [9.694, 8.538, 17.966], [9.797, 5.792, 17.789], [3.843, 0.715, 14.105], [2.332, 7.498, 14.527], [4.603, 10.318, 18.166], [4.29, 1.942, 16.143], [1.54, 9.544, 13.463], [3.388, 6.193, 12.397], [9.662, 9.147, 13.322], [3.478, 6.584, 19.733], [6.821, 8.366, 16.951], [4.328, 8.676, 15.319], [10.657, 3.383, 18.33], [8.06, 3.514, 15.924], [1.9, 3.318, 16.543], [7.125, 5.056, 13.814], [2.77, 1.934, 19.156], [1.472, 10.437, 18.967], [3.698, 10.342, 16.197], [2.6, 2.467, 14.855], [9.666, 4.806, 13.566], [6.188, 2.647, 16.173], [1.194, 4.97, 17.523]]}, "notes_on_the_results": {"known_limit": "Where our DFT code holds a lanthanide's 4f shell in the core, it uses pslibrary's PAW files with an added f projector. That projector was set by agreement with VASP, so a repeat in VASP isn't wholly independent. "}, "run_times": ["melt and quench of 2 cells with the learned potential PET-MAD, 64 runs (167 atoms): 2,151 to 5,577 s each on 4 vCPUs (AMD EPYC, Intel Xeon).", "r²SCAN relaxation in our DFT code, 128 runs (167 atoms): 138 to 775 s each on 16 vCPUs (AMD EPYC, Intel Xeon).", "HSE06 single point in our DFT code, 4 runs (167 atoms): 468 to 963 s each on 16 vCPUs (AMD EPYC, Intel Xeon)."]}